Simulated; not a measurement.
{"formula": "Ce(SO4)(OH)", "space_group": "P2_1/c", "property": "band gap and magnetic moments under pressure", "method": {"name": "r²SCAN+U (U = 1 eV on Ce), from cells of slightly less and more volume with the shape and atoms relaxed, at 0 K", "program": "dft", "known_error": "In our tests of r²SCAN on nine mostly stiff crystals without moments, the gap's dE/d ln V was on average 1.0 eV from the measured one and its dE/dP 7 meV per GPa, though a soft crystal's error per GPa can be many times that, and those tests say nothing of a magnet's slopes."}, "notes": ["The remaining notes are on the crystal's structure and ground state.", "In our tests on UO₂, CeO₂ and CeF₃, the gap in r²SCAN+U was about 1 to 3 eV too narrow (against the measured gaps in Chen and Kaltsoyannis, J. Phys. Chem. C 126, 11426, 2022; Lukens et al., Chemical Science, 2023; and Itoh et al., Journal of Luminescence, 2009).", "r²SCAN+U can choose the wrong magnetic order, or give one to a crystal that really has none."], "caution": "Some of these results are doubtful; see the notes after them.", "values": {"gap_slope_with_pressure_meV_per_GPa": -7.6, "gap_slope_with_log_volume_eV": 0.63, "least_direct_gap_slope_with_log_volume_eV": 0.54, "log_moment_slope_with_log_volume": 0.01, "hydrostatic_bulk_modulus_GPa": 82.4}, "structure": {"cell": {"a": 4.541, "b": 12.606, "c": 7.099, "beta": 111.41}, "sites": [["Ce", "4e", 0.1612, 0.0672, 0.3045], ["H", "4e", 0.2063, 0.6544, 0.9681], ["S", "4e", 0.4024, 0.144, 0.885], ["O", "4e", 0.1993, 0.0684, 0.9478], ["O", "4e", 0.2249, 0.2429, 0.8147], ["O", "4e", 0.2328, 0.5866, 0.0373], ["O", "4e", 0.3072, 0.6652, 0.4422], ["O", "4e", 0.4691, 0.0949, 0.7157]], "relaxed_in": "r²SCAN+U (U = 1 eV on Ce)", "starting_structure": "a measured one from the Crystallography Open Database"}, "ground_state": {"method": "r²SCAN+U", "program": "dft", "energy_above_hull_meV_per_atom": 0, "band_gap_eV": 1.97, "magnetic_order": "ferromagnetic", "kind_of_order_is_decided_in_this_method": false}, "notes_on_the_results": {"notes": ["With 2% less and more volume (steps of 0.02 in ln V), and the shape and atoms relaxed, in the same magnetic order, the pressure changes by +1.74 and −1.55 GPa, which is a bulk modulus of 82.4 GPa. Each 1% of volume changes a by 0.32%, b by 0.33% and c by 0.34%, and the angles too.", "The r²SCAN+U gap changes by −13 meV when squeezed and by +12 meV when stretched, so dE/d ln V is 0.63 eV and dE/dP is −7.6 meV per GPa.", "The least direct gap changes by −12 meV when squeezed and by +10 meV when stretched, so its dE/d ln V is 0.54 eV and its dE/dP is −6.6 meV per GPa.", "The integral of the spin density's size, which is 0.13 μB per atom, changes by −0.01% when squeezed and by +0.01% when stretched, so d ln m/d ln V is 0.01. The net moment doesn't change.", "A slope of under 1 eV in the volume is within the method's error, so even its sign is unsure.", "The remaining notes are on the crystal's structure and ground state.", "The magnetic order is undecided, since the lowest states are too close to rank with confidence."]}, "run_times": {"this_property": ["r²SCAN+U relaxation in a fixed cell, 9 runs (32 atoms, 96 k-points, spin-polarised): from 6.9 min (5 steps) to 26 min (10 steps) on 16 vCPUs (Intel Xeon), summing to 2.4 h.", "r²SCAN+U single point with band energies, 3 runs (32 atoms, 96 k-points, spin-polarised): from 4.2 min (bands at 37 k-points) to 5.3 min (bands at 38 k-points) on 16 vCPUs (Intel Xeon), summing to 14 min.", "Together these used 42 vCPU-hours."]}}